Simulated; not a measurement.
{"material": "amorphous Mg₀.₆Si₀.₄O₁.₂N₀.₁₃ on 4H-SiC", "family": "amorphous insulators on GaN and silicon carbide", "design": {"channel": "4H-SiC", "host": "Mg", "guest": "Si", "share": 0.4, "nitrogen": 0.1}, "what": "one periodic stack of amorphous Mg₀.₆Si₀.₄O₁.₂N₀.₁₃ and 4H-SiC(0001), with two interfaces", "formula": "Mg30C120H24N8O70Si140", "method": "Quenched from the melt with the learned potential PET-MAD, and partly relaxed in r²SCAN with the channel's inner planes held. The barriers use this stack's line-up, HSE06 edges for the channel, and dielectric-dependent PBE0 edges for the vibrating glass. The channel is two mirrored halves, whose backs are capped with hydrogen and face each other across a gap.", "check_against_measurements": {"summary": "Barriers for holes were compared with 18 photoemission values from three groups, mostly of simple oxides on GaN. A change of insulator within one group's values was 0.63 eV off, against 1.03 eV for predicting no change, but among the metal oxides alone it was hardly better than predicting no change. Barriers for electrons failed the same check (1.6 eV off, no better than no change), and oxynitrides, the interface's own dipole and the other properties are unchecked.", "properties": {"barrier for holes": {"bar": "missed, with an error in a change of 0.63 eV, where 0.5 was allowed and predicting no change gives 1.03", "least_change_taken_as_resolved": "0.65 eV"}}, "failed": {"barrier for electrons": "an error in a change of 1.63 eV, against a bar of 0.50 and 1.60 for predicting no change"}}, "known_limit": "Against 12 measured cases on GaN and SiC, ten of this method's conduction edges were within about 0.8 eV, as often high as low. MgO's was about 3 eV too low, and that of an oxide of Al and Ti 1.5 eV too high. So a change in the barrier for electrons between insulators was no better than predicting none.", "caveats": ["By our own rule, a cell is partly crystallised if its cations' strongest Bragg peak is over half a perfect crystal's. Glassy ones have 0.15 to 0.4 of it, and some lie between.", "The hybrid's gaps of these glasses can miss those of real films by about 2 eV either way. Silica's is 9.9 eV against a measured 8.9 (Afanas'ev and Stesmans, 2000), and MgO's barriers on GaN are 2.3 eV for holes and 0.1 for electrons, against a measured 1.2 and 2.8 (Supardan and colleagues, 2019)."], "why_null": "On GaN, this method put the conduction edge about 3 eV too low for MgO, and 1.5 eV too high for an oxide of Al and Ti, so it gives no barrier for electrons for insulators like those.", "quench_ps": 13.8, "partly_crystallised": false, "strongest_bragg_peak_of_the_cations": 0.202, "barriers_ev": {"electrons": null, "holes": 2.144}, "r2scan_gap_at_one_k_point_ev": 2.001, "largest_force_left_ev_angstrom": 0.114, "structure_from_learned_potential": {"lattice_angstrom": [[9.228, 5.328, 0.0], [-9.228, 5.328, 0.0], [0.0, 0.0, 45.278]], "sites_fractional": [["Si", 0.0016, 0.5, 0.6028], ["Si", 0.1698, 0.8376, 0.6055], ["Si", 0.0009, 0.005, 0.6077], ["Si", 0.17, 0.3331, 0.6052], ["Si", 0.3378, 0.6664, 0.6039], ["Si", 0.3398, 0.1742, 0.6059], ["Si", 0.5044, 0.5038, 0.6031], ["Si", 0.6658, 0.8309, 0.6049], ["Si", 0.5024, 0.0021, 0.6063], ["Si", 0.6751, 0.3385, 0.6023], ["Si", 0.8378, 0.6723, 0.6052], ["Si", 0.8352, 0.1707, 0.6053], ["C", 0.1702, 0.6683, 0.5922], ["C", 0.3377, 0.0045, 0.5923], ["C", 0.1693, 0.1673, 0.5919], ["C", 0.3352, 0.5001, 0.5904], ["C", 0.5014, 0.8352, 0.5916], ["C", 0.5066, 0.3379, 0.5911], ["C", 0.6694, 0.6696, 0.5902], ["C", 0.8322, 0.0011, 0.5932], ["C", 0.6685, 0.1672, 0.5911], ["C", 0.8389, 0.5051, 0.59], ["C", 0.0045, 0.84, 0.592], ["C", 0.0024, 0.333, 0.5908], ["Si", 0.1672, 0.667, 0.5495], ["Si", 0.3339, 0.0009, 0.5501], ["Si", 0.1668, 0.1661, 0.5501], ["Si", 0.3334, 0.4998, 0.549], ["Si", 0.5002, 0.8337, 0.5495], ["Si", 0.5008, 0.334, 0.5492], ["Si", 0.6672, 0.6674, 0.5491], ["Si", 0.8332, 0.0001, 0.5502], ["Si", 0.6667, 0.1661, 0.5493], ["Si", 0.8342, 0.5011, 0.5488], ["Si", 0.0011, 0.8353, 0.5501], ["Si", 0.0001, 0.3326, 0.5492], ["C", 0.1667, 0.5, 0.5358], ["C", 0.3333, 0.8333, 0.5358], ["C", 0.1667, 1.0, 0.5358], ["C", 0.3333, 0.3333, 0.5358], ["C", 0.5, 0.6667, 0.5358], ["C", 0.5, 0.1667, 0.5358], ["C", 0.6667, 0.5, 0.5358], ["C", 0.8333, 0.8333, 0.5358], ["C", 0.6667, 1.0, 0.5358], ["C", 0.8333, 0.3333, 0.5358], ["C", 0.0, 0.6667, 0.5358], ["C", 0.0, 0.1667, 0.5358], ["Si", 0.1667, 0.5, 0.494], ["Si", 0.3333, 0.8333, 0.494], ["Si", 0.1667, 1.0, 0.494], ["Si", 0.3333, 0.3333, 0.494], ["Si", 0.5, 0.6667, 0.494], ["Si", 0.5, 0.1667, 0.494], ["Si", 0.6667, 0.5, 0.494], ["Si", 0.8333, 0.8333, 0.494], ["Si", 0.6667, 1.0, 0.494], ["Si", 0.8333, 0.3333, 0.494], ["Si", 0.0, 0.6667, 0.494], ["Si", 0.0, 0.1667, 0.494], ["C", 0.1667, 0.6667, 0.4801], ["C", 0.3333, 0.0, 0.4801], ["C", 0.1667, 0.1667, 0.4801], ["C", 0.3333, 0.5, 0.4801], ["C", 0.5, 0.8333, 0.4801], ["C", 0.5, 0.3333, 0.4801], ["C", 0.6667, 0.6667, 0.4801], ["C", 0.8333, 0.0, 0.4801], ["C", 0.6667, 0.1667, 0.4801], ["C", 0.8333, 0.5, 0.4801], ["C", 0.0, 0.8333, 0.4801], ["C", 0.0, 0.3333, 0.4801], ["Si", 0.1667, 0.6667, 0.4384], ["Si", 0.3333, 0.0, 0.4384], ["Si", 0.1667, 0.1667, 0.4384], ["Si", 0.3333, 0.5, 0.4384], ["Si", 0.5, 0.8333, 0.4384], ["Si", 0.5, 0.3333, 0.4384], ["Si", 0.6667, 0.6667, 0.4384], ["Si", 0.8333, 0.0, 0.4384], ["Si", 0.6667, 0.1667, 0.4384], ["Si", 0.8333, 0.5, 0.4384], ["Si", 0.0, 0.8333, 0.4384], ["Si", 0.0, 0.3333, 0.4384], ["C", 1.0, 0.5, 0.4246], ["C", 0.1667, 0.8333, 0.4246], ["C", 0.0, 0.0, 0.4246], ["C", 0.1667, 0.3333, 0.4246], ["C", 0.3333, 0.6667, 0.4246], ["C", 0.3333, 0.1667, 0.4246], ["C", 0.5, 0.5, 0.4246], ["C", 0.6667, 0.8333, 0.4246], ["C", 0.5, 1.0, 0.4246], ["C", 0.6667, 0.3333, 0.4246], ["C", 0.8333, 0.6667, 0.4246], ["C", 0.8333, 0.1667, 0.4246], ["Si", 1.0, 0.5, 0.3828], ["Si", 0.1667, 0.8333, 0.3828], ["Si", 0.0, 0.0, 0.3828], ["Si", 0.1667, 0.3333, 0.3828], ["Si", 0.3333, 0.6667, 0.3828], ["Si", 0.3333, 0.1667, 0.3828], ["Si", 0.5, 0.5, 0.3828], ["Si", 0.6667, 0.8333, 0.3828], ["Si", 0.5, 1.0, 0.3828], ["Si", 0.6667, 0.3333, 0.3828], ["Si", 0.8333, 0.6667, 0.3828], ["Si", 0.8333, 0.1667, 0.3828], ["C", 0.1667, 0.6667, 0.3689], ["C", 0.3333, 0.0, 0.3689], ["C", 0.1667, 0.1667, 0.3689], ["C", 0.3333, 0.5, 0.3689], ["C", 0.5, 0.8333, 0.3689], ["C", 0.5, 0.3333, 0.3689], ["C", 0.6667, 0.6667, 0.3689], ["C", 0.8333, 0.0, 0.3689], ["C", 0.6667, 0.1667, 0.3689], ["C", 0.8333, 0.5, 0.3689], ["C", 0.0, 0.8333, 0.3689], ["C", 0.0, 0.3333, 0.3689], ["H", 0.1667, 0.6667, 0.3452], ["H", 0.3333, 0.0, 0.3452], ["H", 0.1667, 0.1667, 0.3452], ["H", 0.3333, 0.5, 0.3452], ["H", 0.5, 0.8333, 0.3452], ["H", 0.5, 0.3333, 0.3452], ["H", 0.6667, 0.6667, 0.3452], ["H", 0.8333, 0.0, 0.3452], ["H", 0.6667, 0.1667, 0.3452], ["H", 0.8333, 0.5, 0.3452], ["H", 0.0, 0.8333, 0.3452], ["H", 0.0, 0.3333, 0.3452], ["Si", 0.9956, 0.504, 1.0], ["Si", 0.1734, 0.8392, 1.0], ["Si", 0.9967, 0.0017, 0.9963], ["Si", 0.1619, 0.3388, 0.9995], ["Si", 0.332, 0.6699, 0.0011], ["Si", 0.3276, 0.1694, 0.0012], ["Si", 0.4968, 0.5039, 0.0019], ["Si", 0.6685, 0.8413, 0.9985], ["Si", 0.496, 0.0031, 0.0003], ["Si", 0.6606, 0.3466, 0.997], ["Si", 0.8374, 0.6717, 0.0005], ["Si", 0.8275, 0.1721, 0.9982], ["C", 0.1649, 0.6689, 0.0141], ["C", 0.3331, 0.0046, 0.0145], ["C", 0.161, 0.1701, 0.0129], ["C", 0.3302, 0.5036, 0.0143], ["C", 0.4996, 0.8374, 0.0134], ["C", 0.496, 0.3369, 0.0145], ["C", 0.6675, 0.6723, 0.0131], ["C", 0.8331, 0.0064, 0.0128], ["C", 0.6611, 0.1741, 0.012], ["C", 0.8301, 0.5022, 0.0138], ["C", 0.0048, 0.8394, 0.013], ["C", 0.9957, 0.3371, 0.0131], ["Si", 0.1659, 0.6668, 0.0558], ["Si", 0.3333, 0.0007, 0.056], ["Si", 0.1647, 0.1668, 0.055], ["Si", 0.3326, 0.5003, 0.0559], ["Si", 0.5006, 0.8343, 0.0555], ["Si", 0.5, 0.3337, 0.0558], ["Si", 0.6673, 0.6682, 0.0553], ["Si", 0.8338, 0.0014, 0.0547], ["Si", 0.6656, 0.1685, 0.0547], ["Si", 0.8324, 0.4997, 0.0555], ["Si", 0.0012, 0.8349, 0.0551], ["Si", 0.999, 0.3334, 0.0552], ["C", 0.1667, 0.5, 0.0694], ["C", 0.3333, 0.8333, 0.0694], ["C", 0.1667, 1.0, 0.0694], ["C", 0.3333, 0.3333, 0.0694], ["C", 0.5, 0.6667, 0.0694], ["C", 0.5, 0.1667, 0.0694], ["C", 0.6667, 0.5, 0.0694], ["C", 0.8333, 0.8333, 0.0694], ["C", 0.6667, 1.0, 0.0694], ["C", 0.8333, 0.3333, 0.0694], ["C", 0.0, 0.6667, 0.0694], ["C", 0.0, 0.1667, 0.0694], ["Si", 0.1667, 0.5, 0.1112], ["Si", 0.3333, 0.8333, 0.1112], ["Si", 0.1667, 1.0, 0.1112], ["Si", 0.3333, 0.3333, 0.1112], ["Si", 0.5, 0.6667, 0.1112], ["Si", 0.5, 0.1667, 0.1112], ["Si", 0.6667, 0.5, 0.1112], ["Si", 0.8333, 0.8333, 0.1112], ["Si", 0.6667, 1.0, 0.1112], ["Si", 0.8333, 0.3333, 0.1112], ["Si", 0.0, 0.6667, 0.1112], ["Si", 0.0, 0.1667, 0.1112], ["C", 0.1667, 0.6667, 0.1251], ["C", 0.3333, 0.0, 0.1251], ["C", 0.1667, 0.1667, 0.1251], ["C", 0.3333, 0.5, 0.1251], ["C", 0.5, 0.8333, 0.1251], ["C", 0.5, 0.3333, 0.1251], ["C", 0.6667, 0.6667, 0.1251], ["C", 0.8333, 0.0, 0.1251], ["C", 0.6667, 0.1667, 0.1251], ["C", 0.8333, 0.5, 0.1251], ["C", 0.0, 0.8333, 0.1251], ["C", 0.0, 0.3333, 0.1251], ["Si", 0.1667, 0.6667, 0.1668], ["Si", 0.3333, 0.0, 0.1668], ["Si", 0.1667, 0.1667, 0.1668], ["Si", 0.3333, 0.5, 0.1668], ["Si", 0.5, 0.8333, 0.1668], ["Si", 0.5, 0.3333, 0.1668], ["Si", 0.6667, 0.6667, 0.1668], ["Si", 0.8333, 0.0, 0.1668], ["Si", 0.6667, 0.1667, 0.1668], ["Si", 0.8333, 0.5, 0.1668], ["Si", 0.0, 0.8333, 0.1668], ["Si", 0.0, 0.3333, 0.1668], ["C", 1.0, 0.5, 0.1806], ["C", 0.1667, 0.8333, 0.1806], ["C", 0.0, 0.0, 0.1806], ["C", 0.1667, 0.3333, 0.1806], ["C", 0.3333, 0.6667, 0.1806], ["C", 0.3333, 0.1667, 0.1806], ["C", 0.5, 0.5, 0.1806], ["C", 0.6667, 0.8333, 0.1806], ["C", 0.5, 1.0, 0.1806], ["C", 0.6667, 0.3333, 0.1806], ["C", 0.8333, 0.6667, 0.1806], ["C", 0.8333, 0.1667, 0.1806], ["Si", 1.0, 0.5, 0.2224], ["Si", 0.1667, 0.8333, 0.2224], ["Si", 0.0, 0.0, 0.2224], ["Si", 0.1667, 0.3333, 0.2224], ["Si", 0.3333, 0.6667, 0.2224], ["Si", 0.3333, 0.1667, 0.2224], ["Si", 0.5, 0.5, 0.2224], ["Si", 0.6667, 0.8333, 0.2224], ["Si", 0.5, 1.0, 0.2224], ["Si", 0.6667, 0.3333, 0.2224], ["Si", 0.8333, 0.6667, 0.2224], ["Si", 0.8333, 0.1667, 0.2224], ["C", 0.1667, 0.6667, 0.2364], ["C", 0.3333, 0.0, 0.2364], ["C", 0.1667, 0.1667, 0.2364], ["C", 0.3333, 0.5, 0.2364], ["C", 0.5, 0.8333, 0.2364], ["C", 0.5, 0.3333, 0.2364], ["C", 0.6667, 0.6667, 0.2364], ["C", 0.8333, 0.0, 0.2364], ["C", 0.6667, 0.1667, 0.2364], ["C", 0.8333, 0.5, 0.2364], ["C", 0.0, 0.8333, 0.2364], ["C", 0.0, 0.3333, 0.2364], ["H", 0.1667, 0.6667, 0.26], ["H", 0.3333, 0.0, 0.26], ["H", 0.1667, 0.1667, 0.26], ["H", 0.3333, 0.5, 0.26], ["H", 0.5, 0.8333, 0.26], ["H", 0.5, 0.3333, 0.26], ["H", 0.6667, 0.6667, 0.26], ["H", 0.8333, 0.0, 0.26], ["H", 0.6667, 0.1667, 0.26], ["H", 0.8333, 0.5, 0.26], ["H", 0.0, 0.8333, 0.26], ["H", 0.0, 0.3333, 0.26], ["O", 0.2025, 0.6895, 0.7956], ["Mg", 0.4775, 0.1673, 0.9449], ["Si", 0.1783, 0.8516, 0.6767], ["Mg", 0.6862, 0.9692, 0.7882], ["Si", 0.5888, 0.4827, 0.9394], ["Mg", 0.4587, 0.4191, 0.8734], ["Mg", 0.0774, 0.3213, 0.7212], ["O", 0.8554, 0.8678, 0.7007], ["O", 0.4808, 0.6388, 0.6902], ["O", 0.3407, 0.8678, 0.6876], ["Mg", 0.5609, 0.6776, 0.7745], ["O", 0.0102, 0.3792, 0.9111], ["O", 0.4747, 0.846, 0.9198], ["O", 0.8637, 0.2993, 0.8589], ["O", 0.4913, 0.0613, 0.8572], ["Mg", 0.008, 0.2341, 0.8314], ["Mg", 0.3532, 0.7035, 0.7101], ["Si", 0.8179, 0.5703, 0.8837], ["N", 0.3183, 0.7709, 0.8479], ["O", 0.3216, 0.1653, 0.9652], ["Si", 0.2936, 0.594, 0.8459], ["N", 0.4878, 0.943, 0.8066], ["O", 0.4547, 0.3787, 0.9165], ["Mg", 0.185, 0.1687, 0.6647], ["O", 0.1605, 0.2195, 0.7044], ["O", 0.1871, 0.9987, 0.6857], ["O", 0.1969, 0.7015, 0.9196], ["O", 0.8089, 0.1797, 0.9626], ["O", 0.8944, 0.4106, 0.8067], ["O", 0.1625, 0.517, 0.7029], ["Mg", 0.002, 0.5545, 0.7153], ["O", 0.9938, 0.0269, 0.6432], ["O", 0.6956, 0.6711, 0.7436], ["Mg", 0.5383, 0.729, 0.8956], ["Mg", 0.5378, 0.3335, 0.665], ["O", 0.6413, 0.3625, 0.7861], ["O", 0.5111, 0.9993, 0.6424], ["O", 0.8543, 0.4542, 0.7476], ["O", 0.8302, 0.0643, 0.8188], ["O", 0.6696, 0.4953, 0.6894], ["Si", 0.2776, 0.4235, 0.7904], ["Mg", 0.838, 0.6832, 0.6807], ["Mg", 0.1499, 0.5048, 0.9399], ["O", 0.1729, 0.2665, 0.8054], ["Mg", 0.8285, 0.3515, 0.9384], ["N", 0.649, 0.3668, 0.958], ["O", 0.6988, 0.3429, 0.639], ["O", 0.9941, 0.5109, 0.9631], ["Mg", 0.0793, 0.0337, 0.8704], ["Si", 0.2302, 0.636, 0.7639], ["Mg", 0.8184, 0.6848, 0.8302], ["O", 0.1709, 0.4574, 0.7671], ["O", 0.8735, 0.6354, 0.7918], ["O", 0.8982, 0.8869, 0.8488], ["O", 0.1819, 0.8339, 0.6409], ["Si", 0.9513, 0.4596, 0.8411], ["N", 0.3263, 0.2057, 0.8566], ["N", 0.4292, 0.4552, 0.7731], ["O", 0.2046, 0.92, 0.8078], ["Si", 0.3618, 0.0898, 0.8752], ["Si", 0.814, 0.8387, 0.7369], ["O", 0.3835, 0.1742, 0.7797], ["O", 0.3961, 0.7059, 0.7526], ["Mg", 0.6856, 0.3292, 0.7177], ["O", 0.036, 0.7125, 0.6891], ["O", 0.173, 0.3362, 0.641], ["O", 0.1424, 0.6931, 0.7442], ["Si", 0.7651, 0.9083, 0.8367], ["O", 0.9911, 0.4778, 0.6398], ["Mg", 0.3005, 0.3111, 0.9454], ["Si", 0.2999, 0.8411, 0.8131], ["Si", 0.5031, 0.0138, 0.6785], ["Mg", 0.2647, 0.1383, 0.8142], ["O", 0.9791, 0.8925, 0.7504], ["O", 0.2027, 0.9473, 0.8801], ["O", 0.3781, 0.5627, 0.8721], ["O", 0.541, 0.1729, 0.6871], ["O", 0.2031, 0.8366, 0.9633], ["O", 0.6536, 0.6401, 0.9219], ["Mg", 0.6528, 0.2165, 0.8834], ["Si", 0.8201, 0.4705, 0.7817], ["O", 0.6539, 0.134, 0.7469], ["Si", 0.5034, 0.6567, 0.6556], ["O", 0.4827, 0.4929, 0.9656], ["O", 0.8548, 0.379, 0.6894], ["O", 0.7626, 0.1429, 0.9052], ["O", 0.642, 0.807, 0.642], ["Mg", 0.6612, 0.0048, 0.9398], ["O", 0.5212, 0.3385, 0.7338], ["O", 0.8491, 0.6724, 0.9649], ["O", 0.358, 0.2029, 0.6412], ["O", 0.5047, 0.5172, 0.6399], ["O", 0.4632, 0.138, 0.9044], ["O", 0.8362, 0.6765, 0.6395], ["O", 0.1687, 0.3571, 0.9632], ["O", 0.7548, 0.4153, 0.9007], ["Mg", 0.0187, 0.6941, 0.9425], ["O", 0.3529, 0.6534, 0.6413], ["O", 0.347, 0.5608, 0.8143], ["O", 0.0065, 0.1722, 0.8742], ["N", 0.9433, 0.5978, 0.8554], ["O", 0.6173, 0.9757, 0.6957], ["O", 0.3263, 0.6735, 0.9642], ["O", 0.676, 0.8534, 0.9626], ["Mg", 0.1673, 0.4904, 0.6618], ["Si", 0.5031, 0.9187, 0.8458], ["Si", 0.7208, 0.0533, 0.7272], ["Mg", 0.5531, 0.5246, 0.7177], ["Mg", 0.0572, 0.7872, 0.774], ["Si", 0.8391, 0.345, 0.6556], ["O", 0.6934, 0.7902, 0.8087], ["Mg", 0.1279, 0.7422, 0.8813], ["Si", 0.4875, 0.3388, 0.768], ["O", 0.4793, 0.9892, 0.9626], ["O", 0.9851, 0.9835, 0.9607], ["Si", 0.3375, 0.8075, 0.9424], ["O", 0.1153, 0.4743, 0.8432], ["O", 0.8764, 0.1542, 0.7111], ["O", 0.8337, 0.1933, 0.6428], ["Mg", 0.0908, 0.027, 0.7185], ["Mg", 0.5381, 0.1278, 0.7816], ["N", 0.7271, 0.9272, 0.7483], ["Mg", 0.8486, 0.0199, 0.6747], ["Mg", 0.8163, 0.8079, 0.9432], ["O", 0.93, 0.7067, 0.9051], ["N", 0.6276, 0.8832, 0.8599], ["Si", 0.9209, 0.2443, 0.8898], ["O", 0.6829, 0.5645, 0.864]]}, "structure_after_r2scan": {"lattice_angstrom": [[9.228, 5.328, 0.0], [-9.228, 5.328, 0.0], [0.0, 0.0, 45.278]], "sites_fractional": [["Si", 0.0005, 0.4964, 0.6033], ["Si", 0.1688, 0.8327, 0.6059], ["Si", 0.9998, 0.0003, 0.6079], ["Si", 0.1688, 0.329, 0.6057], ["Si", 0.3372, 0.6628, 0.6043], ["Si", 0.3384, 0.1695, 0.6064], ["Si", 0.5036, 0.5002, 0.6034], ["Si", 0.6654, 0.8275, 0.6052], ["Si", 0.5012, 0.9972, 0.6063], ["Si", 0.6739, 0.3344, 0.6029], ["Si", 0.8368, 0.6683, 0.6057], ["Si", 0.8342, 0.167, 0.6052], ["C", 0.1694, 0.6645, 0.5924], ["C", 0.3364, 0.0003, 0.5926], ["C", 0.1683, 0.1638, 0.5921], ["C", 0.3343, 0.4967, 0.5907], ["C", 0.501, 0.8316, 0.5917], ["C", 0.5054, 0.3342, 0.5915], ["C", 0.669, 0.6665, 0.5905], ["C", 0.8316, 0.9978, 0.5932], ["C", 0.6669, 0.1635, 0.5912], ["C", 0.8376, 0.5014, 0.5903], ["C", 0.0038, 0.8358, 0.5922], ["C", 0.0019, 0.3302, 0.5909], ["Si", 0.1671, 0.6661, 0.5497], ["Si", 0.3336, 0.0003, 0.5503], ["Si", 0.1667, 0.1655, 0.5503], ["Si", 0.3331, 0.4991, 0.5493], ["Si", 0.5001, 0.833, 0.5497], ["Si", 0.5008, 0.3335, 0.5495], ["Si", 0.6672, 0.6669, 0.5493], ["Si", 0.8329, 0.9994, 0.5502], ["Si", 0.6664, 0.1655, 0.5495], ["Si", 0.8341, 0.5006, 0.5491], ["Si", 0.0011, 0.8347, 0.5503], ["Si", 0.0002, 0.3322, 0.5494], ["C", 0.1667, 0.5, 0.5358], ["C", 0.3333, 0.8333, 0.5358], ["C", 0.1667, 1.0, 0.5358], ["C", 0.3333, 0.3333, 0.5358], ["C", 0.5, 0.6667, 0.5358], ["C", 0.5, 0.1667, 0.5358], ["C", 0.6667, 0.5, 0.5358], ["C", 0.8333, 0.8333, 0.5358], ["C", 0.6667, 1.0, 0.5358], ["C", 0.8333, 0.3333, 0.5358], ["C", 0.0, 0.6667, 0.5358], ["C", 0.0, 0.1667, 0.5358], ["Si", 0.1667, 0.5, 0.494], ["Si", 0.3333, 0.8333, 0.494], ["Si", 0.1667, 1.0, 0.494], ["Si", 0.3333, 0.3333, 0.494], ["Si", 0.5, 0.6667, 0.494], ["Si", 0.5, 0.1667, 0.494], ["Si", 0.6667, 0.5, 0.494], ["Si", 0.8333, 0.8333, 0.494], ["Si", 0.6667, 1.0, 0.494], ["Si", 0.8333, 0.3333, 0.494], ["Si", 0.0, 0.6667, 0.494], ["Si", 0.0, 0.1667, 0.494], ["C", 0.1667, 0.6667, 0.4801], ["C", 0.3333, 0.0, 0.4801], ["C", 0.1667, 0.1667, 0.4801], ["C", 0.3333, 0.5, 0.4801], ["C", 0.5, 0.8333, 0.4801], ["C", 0.5, 0.3333, 0.4801], ["C", 0.6667, 0.6667, 0.4801], ["C", 0.8333, 0.0, 0.4801], ["C", 0.6667, 0.1667, 0.4801], ["C", 0.8333, 0.5, 0.4801], ["C", 0.0, 0.8333, 0.4801], ["C", 0.0, 0.3333, 0.4801], ["Si", 0.1667, 0.6667, 0.4384], ["Si", 0.3333, 0.0, 0.4384], ["Si", 0.1667, 0.1667, 0.4384], ["Si", 0.3333, 0.5, 0.4384], ["Si", 0.5, 0.8333, 0.4384], ["Si", 0.5, 0.3333, 0.4384], ["Si", 0.6667, 0.6667, 0.4384], ["Si", 0.8333, 0.0, 0.4384], ["Si", 0.6667, 0.1667, 0.4384], ["Si", 0.8333, 0.5, 0.4384], ["Si", 0.0, 0.8333, 0.4384], ["Si", 0.0, 0.3333, 0.4384], ["C", 1.0, 0.5, 0.4246], ["C", 0.1667, 0.8333, 0.4246], ["C", 0.0, 0.0, 0.4246], ["C", 0.1667, 0.3333, 0.4246], ["C", 0.3333, 0.6667, 0.4246], ["C", 0.3333, 0.1667, 0.4246], ["C", 0.5, 0.5, 0.4246], ["C", 0.6667, 0.8333, 0.4246], ["C", 0.5, 1.0, 0.4246], ["C", 0.6667, 0.3333, 0.4246], ["C", 0.8333, 0.6667, 0.4246], ["C", 0.8333, 0.1667, 0.4246], ["Si", 1.0, 0.5, 0.3828], ["Si", 0.1667, 0.8333, 0.3828], ["Si", 0.0, 0.0, 0.3828], ["Si", 0.1667, 0.3333, 0.3828], ["Si", 0.3333, 0.6667, 0.3828], ["Si", 0.3333, 0.1667, 0.3828], ["Si", 0.5, 0.5, 0.3828], ["Si", 0.6667, 0.8333, 0.3828], ["Si", 0.5, 1.0, 0.3828], ["Si", 0.6667, 0.3333, 0.3828], ["Si", 0.8333, 0.6667, 0.3828], ["Si", 0.8333, 0.1667, 0.3828], ["C", 0.1667, 0.6667, 0.3689], ["C", 0.3333, 0.0, 0.3689], ["C", 0.1667, 0.1667, 0.3689], ["C", 0.3333, 0.5, 0.3689], ["C", 0.5, 0.8333, 0.3689], ["C", 0.5, 0.3333, 0.3689], ["C", 0.6667, 0.6667, 0.3689], ["C", 0.8333, 0.0, 0.3689], ["C", 0.6667, 0.1667, 0.3689], ["C", 0.8333, 0.5, 0.3689], ["C", 0.0, 0.8333, 0.3689], ["C", 0.0, 0.3333, 0.3689], ["H", 0.1667, 0.6667, 0.3452], ["H", 0.3333, 0.0, 0.3452], ["H", 0.1667, 0.1667, 0.3452], ["H", 0.3333, 0.5, 0.3452], ["H", 0.5, 0.8333, 0.3452], ["H", 0.5, 0.3333, 0.3452], ["H", 0.6667, 0.6667, 0.3452], ["H", 0.8333, 0.0, 0.3452], ["H", 0.6667, 0.1667, 0.3452], ["H", 0.8333, 0.5, 0.3452], ["H", 0.0, 0.8333, 0.3452], ["H", 0.0, 0.3333, 0.3452], ["Si", 0.9951, 0.4999, 0.0004], ["Si", 0.1725, 0.8357, 0.0], ["Si", 0.9956, 0.9985, 0.9969], ["Si", 0.1618, 0.335, 0.9999], ["Si", 0.331, 0.6663, 0.0018], ["Si", 0.3269, 0.1656, 0.0013], ["Si", 0.4955, 0.5001, 0.002], ["Si", 0.6669, 0.8368, 0.9993], ["Si", 0.4953, 0.9995, 0.0005], ["Si", 0.6604, 0.3433, 0.9975], ["Si", 0.8374, 0.6688, 0.0009], ["Si", 0.8262, 0.168, 0.9986], ["C", 0.164, 0.6659, 0.0143], ["C", 0.3324, 0.0014, 0.0145], ["C", 0.1606, 0.1668, 0.0131], ["C", 0.3299, 0.5007, 0.0146], ["C", 0.4986, 0.8343, 0.0137], ["C", 0.4951, 0.3338, 0.0146], ["C", 0.6667, 0.6685, 0.0132], ["C", 0.8319, 0.0032, 0.0131], ["C", 0.6606, 0.1709, 0.0123], ["C", 0.8301, 0.4998, 0.0141], ["C", 0.0042, 0.8368, 0.0133], ["C", 0.9952, 0.3334, 0.0133], ["Si", 0.1656, 0.6663, 0.0558], ["Si", 0.3331, 0.0001, 0.0559], ["Si", 0.1647, 0.1662, 0.0551], ["Si", 0.3325, 0.4998, 0.056], ["Si", 0.5003, 0.8338, 0.0556], ["Si", 0.4997, 0.3331, 0.0558], ["Si", 0.667, 0.6673, 0.0553], ["Si", 0.8336, 0.0009, 0.0548], ["Si", 0.6653, 0.1678, 0.0548], ["Si", 0.8323, 0.4992, 0.0555], ["Si", 0.0014, 0.8344, 0.0551], ["Si", 0.9988, 0.3327, 0.0552], ["C", 0.1667, 0.5, 0.0694], ["C", 0.3333, 0.8333, 0.0694], ["C", 0.1667, 1.0, 0.0694], ["C", 0.3333, 0.3333, 0.0694], ["C", 0.5, 0.6667, 0.0694], ["C", 0.5, 0.1667, 0.0694], ["C", 0.6667, 0.5, 0.0694], ["C", 0.8333, 0.8333, 0.0694], ["C", 0.6667, 1.0, 0.0694], ["C", 0.8333, 0.3333, 0.0694], ["C", 0.0, 0.6667, 0.0694], ["C", 0.0, 0.1667, 0.0694], ["Si", 0.1667, 0.5, 0.1112], ["Si", 0.3333, 0.8333, 0.1112], ["Si", 0.1667, 1.0, 0.1112], ["Si", 0.3333, 0.3333, 0.1112], ["Si", 0.5, 0.6667, 0.1112], ["Si", 0.5, 0.1667, 0.1112], ["Si", 0.6667, 0.5, 0.1112], ["Si", 0.8333, 0.8333, 0.1112], ["Si", 0.6667, 1.0, 0.1112], ["Si", 0.8333, 0.3333, 0.1112], ["Si", 0.0, 0.6667, 0.1112], ["Si", 0.0, 0.1667, 0.1112], ["C", 0.1667, 0.6667, 0.1251], ["C", 0.3333, 0.0, 0.1251], ["C", 0.1667, 0.1667, 0.1251], ["C", 0.3333, 0.5, 0.1251], ["C", 0.5, 0.8333, 0.1251], ["C", 0.5, 0.3333, 0.1251], ["C", 0.6667, 0.6667, 0.1251], ["C", 0.8333, 0.0, 0.1251], ["C", 0.6667, 0.1667, 0.1251], ["C", 0.8333, 0.5, 0.1251], ["C", 0.0, 0.8333, 0.1251], ["C", 0.0, 0.3333, 0.1251], ["Si", 0.1667, 0.6667, 0.1668], ["Si", 0.3333, 0.0, 0.1668], ["Si", 0.1667, 0.1667, 0.1668], ["Si", 0.3333, 0.5, 0.1668], ["Si", 0.5, 0.8333, 0.1668], ["Si", 0.5, 0.3333, 0.1668], ["Si", 0.6667, 0.6667, 0.1668], ["Si", 0.8333, 0.0, 0.1668], ["Si", 0.6667, 0.1667, 0.1668], ["Si", 0.8333, 0.5, 0.1668], ["Si", 0.0, 0.8333, 0.1668], ["Si", 0.0, 0.3333, 0.1668], ["C", 1.0, 0.5, 0.1806], ["C", 0.1667, 0.8333, 0.1806], ["C", 0.0, 0.0, 0.1806], ["C", 0.1667, 0.3333, 0.1806], ["C", 0.3333, 0.6667, 0.1806], ["C", 0.3333, 0.1667, 0.1806], ["C", 0.5, 0.5, 0.1806], ["C", 0.6667, 0.8333, 0.1806], ["C", 0.5, 1.0, 0.1806], ["C", 0.6667, 0.3333, 0.1806], ["C", 0.8333, 0.6667, 0.1806], ["C", 0.8333, 0.1667, 0.1806], ["Si", 1.0, 0.5, 0.2224], ["Si", 0.1667, 0.8333, 0.2224], ["Si", 0.0, 0.0, 0.2224], ["Si", 0.1667, 0.3333, 0.2224], ["Si", 0.3333, 0.6667, 0.2224], ["Si", 0.3333, 0.1667, 0.2224], ["Si", 0.5, 0.5, 0.2224], ["Si", 0.6667, 0.8333, 0.2224], ["Si", 0.5, 1.0, 0.2224], ["Si", 0.6667, 0.3333, 0.2224], ["Si", 0.8333, 0.6667, 0.2224], ["Si", 0.8333, 0.1667, 0.2224], ["C", 0.1667, 0.6667, 0.2364], ["C", 0.3333, 0.0, 0.2364], ["C", 0.1667, 0.1667, 0.2364], ["C", 0.3333, 0.5, 0.2364], ["C", 0.5, 0.8333, 0.2364], ["C", 0.5, 0.3333, 0.2364], ["C", 0.6667, 0.6667, 0.2364], ["C", 0.8333, 0.0, 0.2364], ["C", 0.6667, 0.1667, 0.2364], ["C", 0.8333, 0.5, 0.2364], ["C", 0.0, 0.8333, 0.2364], ["C", 0.0, 0.3333, 0.2364], ["H", 0.1667, 0.6667, 0.26], ["H", 0.3333, 0.0, 0.26], ["H", 0.1667, 0.1667, 0.26], ["H", 0.3333, 0.5, 0.26], ["H", 0.5, 0.8333, 0.26], ["H", 0.5, 0.3333, 0.26], ["H", 0.6667, 0.6667, 0.26], ["H", 0.8333, 0.0, 0.26], ["H", 0.6667, 0.1667, 0.26], ["H", 0.8333, 0.5, 0.26], ["H", 0.0, 0.8333, 0.26], ["H", 0.0, 0.3333, 0.26], ["O", 0.2003, 0.6567, 0.7972], ["Mg", 0.4775, 0.1642, 0.9446], ["Si", 0.1761, 0.8364, 0.677], ["Mg", 0.6856, 0.9364, 0.7896], ["Si", 0.5854, 0.4722, 0.9401], ["Mg", 0.4571, 0.3938, 0.8735], ["Mg", 0.0713, 0.2998, 0.7201], ["O", 0.8489, 0.8439, 0.7014], ["O", 0.4814, 0.6282, 0.6905], ["O", 0.3378, 0.8521, 0.6881], ["Mg", 0.5526, 0.64, 0.7775], ["O", 0.0086, 0.3596, 0.9118], ["O", 0.4699, 0.833, 0.9204], ["O", 0.8633, 0.2721, 0.8593], ["O", 0.4882, 0.0316, 0.8582], ["Mg", 0.003, 0.2038, 0.8328], ["Mg", 0.3533, 0.6872, 0.7116], ["Si", 0.8155, 0.541, 0.8835], ["N", 0.3153, 0.7426, 0.8488], ["O", 0.3206, 0.1586, 0.9655], ["Si", 0.29, 0.5661, 0.8471], ["N", 0.4853, 0.9135, 0.8075], ["O", 0.4533, 0.3629, 0.9174], ["Mg", 0.1799, 0.1553, 0.6653], ["O", 0.1626, 0.2025, 0.7059], ["O", 0.1827, 0.982, 0.6863], ["O", 0.1931, 0.6863, 0.9204], ["O", 0.8047, 0.1721, 0.9631], ["O", 0.8919, 0.3817, 0.8071], ["O", 0.1629, 0.4998, 0.7037], ["Mg", 0.0023, 0.5365, 0.716], ["O", 0.9911, 0.0164, 0.6436], ["O", 0.6884, 0.6516, 0.7453], ["Mg", 0.5319, 0.7079, 0.8975], ["Mg", 0.5337, 0.3155, 0.6658], ["O", 0.6408, 0.3346, 0.7867], ["O", 0.508, 0.988, 0.6424], ["O", 0.8558, 0.43, 0.7482], ["O", 0.8257, 0.0337, 0.8206], ["O", 0.6676, 0.4781, 0.6897], ["Si", 0.2721, 0.392, 0.792], ["Mg", 0.8368, 0.6639, 0.681], ["Mg", 0.1468, 0.4936, 0.9403], ["O", 0.1661, 0.235, 0.8068], ["Mg", 0.8284, 0.3417, 0.939], ["N", 0.6494, 0.3631, 0.9586], ["O", 0.6977, 0.3361, 0.6396], ["O", 0.9923, 0.5022, 0.9635], ["Mg", 0.0799, 0.0092, 0.8714], ["Si", 0.2276, 0.6067, 0.7651], ["Mg", 0.8161, 0.6576, 0.8307], ["O", 0.1685, 0.429, 0.7686], ["O", 0.8722, 0.6082, 0.7923], ["O", 0.8956, 0.8591, 0.8505], ["O", 0.1796, 0.8228, 0.6413], ["Si", 0.95, 0.432, 0.8414], ["N", 0.3233, 0.178, 0.8572], ["N", 0.4251, 0.4213, 0.7763], ["O", 0.2013, 0.8895, 0.8083], ["Si", 0.3614, 0.0643, 0.8759], ["Si", 0.8088, 0.8176, 0.7376], ["O", 0.3831, 0.1436, 0.7795], ["O", 0.3941, 0.6767, 0.7542], ["Mg", 0.6839, 0.3047, 0.7183], ["O", 0.0366, 0.6956, 0.6899], ["O", 0.1704, 0.329, 0.6416], ["O", 0.1434, 0.67, 0.7457], ["Si", 0.761, 0.8782, 0.8385], ["O", 0.9892, 0.4722, 0.6403], ["Mg", 0.2927, 0.2977, 0.9449], ["Si", 0.2969, 0.8107, 0.8137], ["Si", 0.5004, 0.9967, 0.6784], ["Mg", 0.2651, 0.111, 0.8144], ["O", 0.9739, 0.8682, 0.751], ["O", 0.2027, 0.923, 0.8822], ["O", 0.372, 0.5367, 0.8741], ["O", 0.5389, 0.1554, 0.6875], ["O", 0.2019, 0.8296, 0.9633], ["O", 0.652, 0.6291, 0.9227], ["Mg", 0.6534, 0.1887, 0.8832], ["Si", 0.8192, 0.4434, 0.7822], ["O", 0.6501, 0.1167, 0.7447], ["Si", 0.5035, 0.6508, 0.6559], ["O", 0.4791, 0.485, 0.9657], ["O", 0.8553, 0.3647, 0.6897], ["O", 0.763, 0.1165, 0.9054], ["O", 0.6431, 0.8034, 0.6427], ["Mg", 0.6558, 0.9934, 0.9406], ["O", 0.5237, 0.322, 0.7346], ["O", 0.8523, 0.6707, 0.9653], ["O", 0.3542, 0.1933, 0.6419], ["O", 0.5045, 0.5127, 0.6402], ["O", 0.4656, 0.1206, 0.9046], ["O", 0.835, 0.6713, 0.6401], ["O", 0.1679, 0.3495, 0.9638], ["O", 0.7531, 0.3868, 0.9006], ["Mg", 0.0168, 0.6836, 0.9428], ["O", 0.3535, 0.6488, 0.6418], ["O", 0.3442, 0.529, 0.8161], ["O", 0.009, 0.1492, 0.8762], ["N", 0.9408, 0.5697, 0.8554], ["O", 0.6124, 0.9542, 0.6953], ["O", 0.3246, 0.6663, 0.965], ["O", 0.6725, 0.8449, 0.9633], ["Mg", 0.1667, 0.484, 0.6621], ["Si", 0.4996, 0.8894, 0.8466], ["Si", 0.7199, 0.0346, 0.7264], ["Mg", 0.5533, 0.5073, 0.7181], ["Mg", 0.0531, 0.763, 0.7743], ["Si", 0.838, 0.3362, 0.6557], ["O", 0.6911, 0.7595, 0.8102], ["Mg", 0.1219, 0.7165, 0.8817], ["Si", 0.4865, 0.3104, 0.7687], ["O", 0.4783, 0.9839, 0.963], ["O", 0.9826, 0.9794, 0.9614], ["Si", 0.3333, 0.7967, 0.9428], ["O", 0.1128, 0.4457, 0.8443], ["O", 0.8728, 0.1317, 0.7091], ["O", 0.8317, 0.1866, 0.6424], ["Mg", 0.0835, 0.0066, 0.7189], ["Mg", 0.5363, 0.0959, 0.7808], ["N", 0.7322, 0.916, 0.7487], ["Mg", 0.8333, 0.987, 0.6736], ["Mg", 0.8132, 0.8026, 0.9443], ["O", 0.9262, 0.6767, 0.9048], ["N", 0.623, 0.854, 0.8612], ["Si", 0.9218, 0.2219, 0.891], ["O", 0.6795, 0.5349, 0.8643]]}, "definitions": "The barrier for holes is the channel's valence edge less the insulator's, and that for electrons is the insulator's conduction edge less the channel's. By our own rule, the glass's valence edge passes over one filled level for every 20 anions, which in oxides usually puts it 0.2 to 0.7 eV under the highest, and with nitrogen can put it further. Its conduction edge passes over up to as many empty levels that are spread over fewer than ten atoms.", "run_times": ["r²SCAN and HSE06 on the channel's crystal (8 atoms): 8 s on 16 vCPUs (Intel Xeon).", "melt, quench and vibrations of the glass with PET-MAD, 6 runs (128 atoms): 2,172 to 3,231 s each on 4 vCPUs (AMD EPYC).", "r²SCAN relaxation of the glass in the DFT code, 6 runs (128 atoms): 153 to 487 s each on 16 vCPUs (AMD EPYC, Intel Xeon).", "levels of the glass in the DFT code, once with HSE06 and twice with dielectric-dependent PBE0, 6 runs (128 atoms): 272 to 556 s each on 16 vCPUs (AMD EPYC).", "melt and quench of the insulator on the channel with PET-MAD, 10 runs (296 atoms): 1,374 to 2,069 s each on 16 vCPUs (AMD EPYC).", "r²SCAN relaxation of the stack in the DFT code, 10 runs (392 atoms): 215 to 770 s each on 16 vCPUs (AMD EPYC, Intel Xeon)."]}